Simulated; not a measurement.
{"material": "amorphous SiO₂/largely crystalline HfO₂ with an oxide layer of 50% C and 50% Dy", "family": "dipole layers between amorphous silica and largely crystalline hafnia", "design": {"dopant": "Dy", "codopant": "C", "share": 50}, "added_cations_1e14_per_cm2": {"C": 3.63, "Dy": 3.63}, "method": "Learned potentials made this structure. NEP89 quenched the two films, and PET-MAD relaxed them, and then, with every mass set to 25 u, melted the middle of the stack at 5000 K, held it at 3200 K for 4.5 ps, cooled it to 1400 K in 9 ps and then to 100 K, and relaxed it. r²SCAN in our DFT code at 500 eV (PAW, Γ point, dipole correction) then relaxed it for up to 12 steps, towards 0.12 eV/Å. Atoms tagged 0 stayed where the potentials put them, and those tagged 2 moved as one body. The undoped stacks' and crystalline oxides' values were calculated beforehand in our DFT code, with the same PAW files. A threshold shift is the vacuum step of a blank, which is the same stack with a layer of HfO₂, less this stack's. The learned potential is poor for open 4f shells, so it melted Y in place of Dy, and only the DFT relaxation tells the two apart. There Dy is trivalent, with its 4f electrons held in the core, so their levels are left out of the gap. In trials with C alone, no chain of bonds joined the silica to the hafnia in 12 of 16 cells. The shift of such a cell is that of two separate faces with the oxide between them, and not of a bonded gate stack. About half of the carbon was free CO₂.", "check_against_measurements": "This method missed its check: for six elements, differences between mean shifts were 0.32 V off, where 0.25 was allowed and predicting no change gives 0.44. That supports a large change's direction, and not its size. The other quantities are unchecked. No measured shift was compared for C. Measured with Dy alone, in other stacks: about −0.25 V from a 1 nm cap, of which an unknown share reached the interface (Van Elshocht et al., Journal of Vacuum Science and Technology B 27, 209, 2009).", "limits": "There is no silicon channel, gate metal or fixed charge, and the layer was put at the interface by hand. The potentials have no explicit long-range electrostatics. PET-MAD's energies favour large dipoles more than r²SCAN's do, so it probably exaggerates differences between layers. The slab's free faces can set its gap. The melt's height is fixed by an assumed volume for each oxide, which the added thickness mostly repeats.", "note": "This is one small glass. Its step scatters from glass to glass by 0.6 to 1.2 V, depending on the layer, so only the mean of many is a prediction. A state's shares are as our DFT code divides it among the atoms, and another division would give other shares.", "caution": "Some of these results are doubtful; see the notes after them.", "zero_of_the_shifts": "The blank only adds HfO₂ to HfO₂, which should shift nothing, yet its vacuum step lies 0.26 ± 0.05 V from that of the stack with no layer, for an unknown cause. So the zero of these shifts is unsure by about that much, and those from the blank were mostly more negative than the measured ones.", "threshold_shift_of_all_cells_V": {"mean": -0.302, "standard_error": 0.087, "cells": 124, "mean_from_the_stack_with_no_layer": -0.033}, "r2SCAN": {"vacuum_step_hafnia_less_silica_eV": -1.534, "slab_gap_eV": 4.182, "highest_filled_state_shares": {"O": 0.94, "Si": 0.0, "Hf": 0.04, "C": 0.0, "Dy": 0.01}, "lowest_empty_state_shares": {"O": 0.41, "Si": 0.0, "Hf": 0.59, "C": 0.0, "Dy": 0.0}, "threshold_shift_V": 0.009, "largest_force_left_eV_per_angstrom": 1.927, "dopants": {"C": {"effective_coordination_number": 2.46, "oxygen_bond_angstrom": 1.219, "share_of_its_oxygens_on_Si": 0.0, "share_of_its_oxygens_on_Hf": 0.1}, "Dy": {"effective_coordination_number": 5.0, "oxygen_bond_angstrom": 2.226, "share_of_its_oxygens_on_Si": 0.24, "share_of_its_oxygens_on_Hf": 0.57}}, "Si_O_Si_bridges": 46, "oxygens_on_one_Si": 4, "O_O_bonds": 0}, "structure_from_the_learned_potentials": {"cell_angstrom": [10.5, 10.5, 30.0], "elements": "O Si Si O O O Si O O O O Si O Si Si O Si Si O O O Si Si O O O O O O O O O Si O O O Si Si O O O Si O O O O Si O Si O Si O O O O Si O O Si Si O O Si Si O O Si O Si O O O Hf O O Hf O O Hf O O O Hf Hf Hf O O Hf O O Hf O O Hf O O O Hf O O O O O O Hf Hf O O O O O O O O O O O Hf Hf O O O O O O Hf Hf O O Hf O O Hf Hf Hf O O O O Hf O Hf Hf Hf C O Dy O C O O O Dy Dy O O Dy O O O O C C O O O", "tags": "1101111001111010111110111011011110010100000000110000011001111100100100001221221122211221221112221111111221112112122212211121221222112222211112211111111111111111111111", "positions_angstrom": [[1.306, 2.385, 9.744], [1.727, 7.959, 9.437], [0.545, 3.571, 8.941], [0.364, 2.395, 12.197], [0.085, 4.681, 10.076], [8.254, 2.925, 11.89], [4.659, 2.153, 11.739], [4.433, 6.752, 5.354], [5.133, 9.379, 5.85], [7.23, 10.043, 9.915], [4.846, 5.495, 9.583], [10.085, 6.158, 10.538], [8.852, 0.881, 13.277], [8.955, 9.348, 6.99], [5.05, 10.142, 13.478], [5.259, 4.156, 5.41], [10.255, 7.812, 12.902], [8.229, 9.841, 13.478], [1.211, 8.515, 12.66], [5.147, 1.37, 10.378], [7.381, 5.23, 12.679], [8.358, 6.497, 8.244], [2.398, 9.388, 11.929], [5.585, 3.423, 12.035], [3.108, 2.652, 11.603], [4.256, 7.725, 7.791], [8.681, 6.445, 9.812], [10.026, 6.371, 12.146], [6.817, 6.023, 8.168], [4.824, 9.964, 15.027], [9.058, 8.856, 12.488], [6.639, 9.776, 13.146], [6.195, 0.722, 9.344], [9.848, 2.943, 7.966], [9.446, 10.3, 8.204], [3.838, 9.294, 12.691], [4.066, 5.213, 5.788], [1.667, 1.958, 11.296], [5.896, 3.523, 7.82], [5.955, 1.586, 5.895], [10.474, 4.151, 5.677], [6.244, 3.152, 6.274], [1.408, 8.662, 8.027], [2.59, 8.597, 5.787], [10.284, 9.016, 6.065], [8.441, 7.936, 7.564], [7.064, 4.023, 11.702], [9.462, 0.877, 10.658], [6.064, 0.06, 6.508], [7.864, 3.404, 6.088], [1.165, 8.214, 6.494], [2.559, 4.74, 5.34], [1.379, 4.453, 7.843], [7.515, 1.634, 8.903], [1.883, 0.406, 11.694], [1.242, 4.994, 6.292], [0.971, 6.608, 6.323], [2.48, 6.544, 9.298], [9.358, 1.795, 12.004], [8.548, 0.443, 9.405], [4.815, 1.167, 12.993], [7.05, 4.231, 10.093], [9.262, 3.897, 6.752], [3.867, 6.323, 8.581], [2.611, 8.868, 10.411], [5.434, 0.229, 8.008], [4.122, 8.143, 6.193], [0.354, 7.517, 10.106], [6.134, 4.733, 8.881], [9.126, 5.378, 7.394], [7.634, 10.082, 6.351], [3.843, 5.244, 7.387], [3.894, 0.528, 19.272], [5.524, 7.716, 22.843], [5.523, 10.439, 22.65], [0.094, 0.61, 19.067], [9.024, 7.715, 22.842], [7.276, 5.229, 24.604], [10.48, 6.14, 19.074], [9.13, 2.059, 18.861], [9.026, 10.438, 22.65], [0.273, 2.788, 24.654], [9.024, 3.936, 24.231], [9.109, 3.341, 20.389], [7.201, 0.884, 19.006], [3.773, 5.23, 24.605], [9.022, 2.464, 22.842], [10.357, 8.566, 16.102], [3.773, 8.038, 24.657], [7.274, 2.788, 24.66], [9.139, 8.621, 20.804], [7.347, 4.47, 20.633], [9.042, 4.714, 18.725], [9.025, 9.185, 24.233], [0.274, 8.037, 24.656], [0.275, 10.48, 24.607], [0.54, 4.303, 20.152], [2.013, 2.948, 20.664], [6.217, 6.895, 15.016], [3.815, 7.016, 21.036], [0.181, 2.689, 15.681], [7.28, 8.298, 21.374], [0.239, 7.087, 21.034], [0.273, 5.23, 24.605], [2.025, 3.935, 24.231], [7.27, 5.706, 18.961], [5.798, 9.991, 19.47], [9.876, 7.395, 14.43], [7.274, 10.478, 24.607], [3.571, 4.185, 20.282], [2.383, 5.643, 12.152], [9.026, 5.189, 22.647], [7.285, 1.958, 20.883], [2.025, 10.438, 22.65], [5.525, 5.19, 22.648], [5.525, 2.464, 22.844], [8.72, 10.133, 19.604], [5.525, 3.936, 24.232], [7.274, 6.6, 23.131], [3.799, 1.785, 21.078], [5.364, 1.959, 19.008], [10.316, 7.04, 17.319], [2.025, 2.464, 22.842], [3.338, 9.881, 17.843], [3.774, 2.788, 24.657], [3.774, 1.349, 23.133], [5.512, 3.298, 20.475], [7.275, 8.037, 24.658], [2.023, 5.189, 22.648], [2.024, 9.185, 24.232], [0.164, 1.837, 21.014], [1.645, 8.69, 15.557], [0.273, 6.6, 23.13], [5.525, 9.186, 24.233], [0.273, 1.349, 23.132], [2.024, 7.716, 22.84], [3.774, 10.479, 24.608], [3.135, 4.582, 14.068], [0.606, 9.487, 20.167], [2.056, 8.144, 20.652], [3.991, 3.224, 16.544], [7.273, 1.35, 23.133], [3.774, 6.6, 23.13], [5.416, 8.503, 20.75], [4.924, 3.459, 15.901], [5.655, 4.518, 18.808], [8.272, 5.642, 14.523], [7.025, 6.059, 16.869], [9.981, 3.654, 15.26], [7.258, 0.992, 17.108], [10.386, 4.766, 14.835], [5.86, 3.719, 15.267], [4.002, 5.914, 19.008], [3.642, 8.712, 16.166], [10.296, 10.388, 17.214], [8.643, 3.482, 15.269], [8.921, 1.247, 15.912], [8.74, 7.166, 19.487], [8.699, 9.658, 15.036], [1.983, 6.917, 19.059], [5.824, 7.122, 19.384], [6.009, 6.579, 16.207], [2.755, 5.105, 13.108], [3.542, 9.512, 20.594], [1.984, 1.59, 19.148], [4.847, 6.738, 16.786]]}, "structure_after_r2SCAN": {"cell_angstrom": [10.5, 10.5, 30.0], "elements": "O Si Si O O O Si O O O O Si O Si Si O Si Si O O O Si Si O O O O O O O O O Si O O O Si Si O O O Si O O O O Si O Si O Si O O O O Si O O Si Si O O Si Si O O Si O Si O O O Hf O O Hf O O Hf O O O Hf Hf Hf O O Hf O O Hf O O Hf O O O Hf O O O O O O Hf Hf O O O O O O O O O O O Hf Hf O O O O O O Hf Hf O O Hf O O Hf Hf Hf O O O O Hf O Hf Hf Hf C O Dy O C O O O Dy Dy O O Dy O O O O C C O O O", "tags": "1101111001111010111110111011011110010100000000110000011001111100100100001221221122211221221112221111111221112112122212211121221222112222211112211111111111111111111111", "positions_angstrom": [[1.29, 2.385, 9.765], [1.718, 7.944, 9.423], [0.545, 3.571, 8.941], [0.328, 2.348, 12.226], [0.085, 4.669, 10.07], [8.214, 2.878, 11.871], [4.635, 2.142, 11.736], [4.433, 6.752, 5.354], [5.133, 9.379, 5.85], [7.217, 10.044, 9.915], [4.845, 5.5, 9.58], [10.082, 6.143, 10.508], [8.788, 0.791, 13.219], [8.955, 9.348, 6.99], [4.999, 10.093, 13.46], [5.259, 4.156, 5.41], [10.221, 7.734, 12.885], [8.165, 9.746, 13.403], [1.161, 8.476, 12.653], [5.139, 1.397, 10.36], [7.387, 5.175, 12.747], [8.358, 6.497, 8.244], [2.344, 9.36, 11.928], [5.558, 3.41, 12.068], [3.078, 2.633, 11.634], [4.256, 7.725, 7.791], [8.665, 6.434, 9.818], [10.089, 6.296, 12.119], [6.817, 6.023, 8.168], [4.787, 9.923, 15.01], [9.009, 8.749, 12.441], [6.575, 9.693, 13.089], [6.191, 0.728, 9.343], [9.848, 2.943, 7.966], [9.446, 10.3, 8.204], [3.774, 9.237, 12.704], [4.066, 5.213, 5.788], [1.64, 1.94, 11.311], [5.896, 3.523, 7.82], [5.955, 1.586, 5.895], [10.474, 4.151, 5.677], [6.244, 3.152, 6.274], [1.408, 8.662, 8.027], [2.59, 8.597, 5.787], [10.284, 9.016, 6.065], [8.441, 7.936, 7.564], [7.043, 4.003, 11.728], [9.461, 0.855, 10.641], [6.064, 0.06, 6.508], [7.864, 3.404, 6.088], [1.165, 8.214, 6.494], [2.559, 4.74, 5.34], [1.379, 4.453, 7.843], [7.514, 1.635, 8.897], [1.848, 0.382, 11.697], [1.242, 4.994, 6.292], [0.971, 6.608, 6.323], [2.464, 6.531, 9.27], [9.323, 1.756, 11.992], [8.535, 0.435, 9.394], [4.793, 1.11, 12.951], [7.024, 4.237, 10.121], [9.262, 3.897, 6.752], [3.867, 6.323, 8.581], [2.588, 8.844, 10.416], [5.434, 0.229, 8.008], [4.122, 8.143, 6.193], [0.332, 7.504, 10.064], [6.134, 4.733, 8.881], [9.126, 5.378, 7.394], [7.634, 10.082, 6.351], [3.843, 5.244, 7.387], [3.68, 0.353, 19.171], [5.31, 7.564, 22.72], [5.309, 10.288, 22.526], [-0.106, 0.482, 18.963], [8.81, 7.564, 22.718], [7.062, 5.078, 24.481], [10.255, 6.004, 18.974], [8.883, 1.891, 18.8], [8.812, 10.287, 22.527], [0.059, 2.637, 24.531], [8.81, 3.785, 24.108], [8.919, 3.169, 20.309], [6.991, 0.694, 18.88], [3.559, 5.078, 24.482], [8.808, 2.313, 22.718], [10.255, 8.562, 16.054], [3.559, 7.886, 24.533], [7.06, 2.636, 24.537], [8.924, 8.487, 20.681], [7.137, 4.245, 20.571], [8.844, 4.547, 18.64], [8.811, 9.034, 24.11], [0.061, 7.886, 24.533], [0.061, 10.329, 24.484], [0.328, 4.134, 20.087], [1.807, 2.798, 20.554], [6.161, 6.932, 15.036], [3.589, 6.853, 20.918], [-0.201, 2.749, 16.324], [7.065, 8.301, 21.287], [0.047, 6.942, 20.918], [0.059, 5.079, 24.482], [1.811, 3.784, 24.108], [7.063, 5.496, 18.928], [5.571, 9.792, 19.304], [9.831, 7.282, 14.4], [7.06, 10.327, 24.484], [3.375, 4.015, 20.216], [2.933, 6.03, 11.986], [8.812, 5.038, 22.524], [7.033, 1.724, 20.789], [1.811, 10.287, 22.527], [5.311, 5.038, 22.525], [5.311, 2.313, 22.721], [8.524, 9.926, 19.398], [5.311, 3.785, 24.108], [7.06, 6.449, 23.008], [3.603, 1.61, 20.962], [5.141, 1.777, 18.863], [10.033, 7.233, 17.433], [1.811, 2.313, 22.719], [3.124, 9.7, 17.747], [3.56, 2.637, 24.534], [3.56, 1.198, 23.01], [5.298, 3.071, 20.386], [7.061, 7.886, 24.535], [1.809, 5.038, 22.525], [1.81, 9.034, 24.109], [-0.042, 1.667, 20.903], [1.549, 8.597, 15.496], [0.059, 6.448, 23.007], [5.311, 9.035, 24.11], [0.059, 1.198, 23.008], [1.81, 7.565, 22.717], [3.56, 10.328, 24.485], [3.472, 5.572, 14.18], [0.406, 9.352, 20.056], [1.849, 7.979, 20.521], [3.292, 3.958, 16.99], [7.059, 1.199, 23.01], [3.56, 6.449, 23.007], [5.208, 8.352, 20.637], [4.242, 3.821, 16.347], [5.46, 4.318, 18.737], [8.158, 5.69, 14.638], [6.887, 5.894, 16.816], [9.647, 3.725, 15.859], [7.095, 0.799, 16.983], [9.971, 4.956, 15.943], [5.161, 3.716, 15.688], [3.775, 5.713, 18.904], [3.559, 8.606, 16.055], [10.177, 10.394, 17.063], [8.494, 3.44, 15.188], [8.732, 1.182, 15.817], [8.48, 6.919, 19.536], [8.618, 9.557, 14.959], [1.774, 6.723, 18.954], [5.627, 6.901, 19.353], [5.908, 6.527, 16.197], [3.211, 5.793, 13.075], [3.339, 9.353, 20.51], [1.788, 1.436, 19.044], [4.752, 6.672, 16.765]]}, "notes_on_the_results": {"known_limit": "Where our DFT code holds a lanthanide's 4f shell in the core, it uses pslibrary's PAW files with an added f projector. That projector was set by agreement with VASP, so a repeat in VASP isn't wholly independent. "}, "run_times": ["melt and quench of 2 cells with the learned potential PET-MAD, 64 runs (166 atoms): 3,417 to 6,874 s each on 4 vCPUs (AMD EPYC, Intel Xeon).", "r²SCAN relaxation in our DFT code, 124 runs (166 atoms): 164 to 922 s each on 16 vCPUs (AMD EPYC, Intel Xeon).", "HSE06 single point in our DFT code, 4 runs (166 atoms): 474 to 797 s each on 16 vCPUs (AMD EPYC, Intel Xeon)."]}